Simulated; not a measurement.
{"formula": "TiVMoPt", "space_group": "F-43m", "property": "optical response and colour of a metal", "method": {"name": "r²SCAN", "program": "dft", "known_error": "In our tests on 21 metals, its reflectance near 633 nm missed the measured one by 4 percentage points in the median, but by 19 to 28 in copper, TiN and AuAl₂, and in an earlier test by 38 in VN."}, "notes": ["The spectrum is that of independent particles, without local fields or spin–orbit coupling. The free electrons' damping isn't calculated, but taken as 0.1 eV. The transitions between bands are smeared by 0.1 eV, and their lifetimes, which would smooth peaks and dips, are left out.", "A reflectance is a flat surface's at normal incidence, and the colour is that of its mirror reflection in daylight. They and ε are means over polarisations. The film is free-standing and has that mean ε, and the sunlight is AM1.5G. The sphere is far smaller than the wavelength, and a value for a range is a mean over photon energy.", "These are the figures of the magnetic order that is given, and can change much with that order. The plasma energy and colour can be far off if the moments are false.", "The lowest plasmon is taken as the first energy at which ε₁ rises through zero with an ε₂ under 2, or under 5 if that zero is sharp. The strongest peak of energy loss can lie far higher. Over 8 eV ε₁ often grazes zero, so the plasmon can be many eV wide, and another zero could have counted. Its energy hasn't been tested against measurement.", "The remaining notes are on the crystal's structure and ground state.", "r²SCAN can give a metal moments that are too large, or that the real one lacks, and can choose the wrong order."], "values": {"unscreened_plasma_energy_of_free_electrons_eV": 3.43, "lowest_plasmon_eV": 13.44, "interband_onset_eV": null, "reflectance_percent": {"450 nm": 64, "550 nm": 65, "633 nm": 62, "650 nm": 62}, "permittivity_at_633_nm": {"ε1": 9.1, "ε2": 40}, "interband_ε2": {"0.5 eV": 56, "0.75 eV": 50, "1 eV": 31, "1.25 eV": 30, "1.5 eV": 44, "2 eV": 39, "3 eV": 27, "5 eV": 9.5}, "colour_CIELAB": {"L*": 84, "a*": -3, "b*": 0, "C*": 3}, "sunlight_absorbed_by_an_opaque_piece_percent": 38, "daylight_through_a_10_nm_film_percent": 9, "absorption_of_a_small_sphere_in_water_um2_per_um3": {"400 to 700 nm": 7.4, "700 to 1350 nm": 2.6}, "mean_interband_ε2_from_800_to_2500_nm": 41}, "structure": {"cell": {"a": 6.194}, "sites": [["Ti", "4a", 0, 0, 0], ["V", "4b", 0.5, 0.5, 0.5], ["Mo", "4c", 0.25, 0.25, 0.25], ["Pt", "4d", 0.75, 0.75, 0.75]], "relaxed_in": "r²SCAN", "starting_structure": "a calculated one from the Alexandria database"}, "ground_state": {"method": "r²SCAN", "program": "dft", "energy_above_hull_meV_per_atom": 91, "magnetic_order": "ferromagnetic"}, "notes_on_the_results": {"notes": ["The mean ε₁ first rises through zero at 0.48 eV, but with an ε₂ of 65 that is too damped to count as a plasmon. The lowest zero that is sharp, or has little loss, is the plasmon at 13.44 eV.", "Up to 8 eV, the mean ε₂ of the transitions between bands has a local peak of 50 at 1.6 eV. It is already over 1 at 0.3 eV, the lowest energy that is looked at, so no onset is given. A clear window, in which it stays under 1 just above the plasmon, is looked for only where the plasmon lies under 5 eV.", "The absorption of a small sphere of it in water has no strong, clear peak between 0.5 and 5 eV, but rises to 54 μm² per μm³ by 5 eV. The sphere's plasmon needs ε₁ near −3.5 and a small ε₂."]}, "run_times": {"this_property": ["r²SCAN single point with independent-particle optics (4 atoms, 16×16×16 k-mesh, 69 bands, k·p interpolation between the k-points, spin-polarised): 2.3 min on 4 vCPUs (Intel Xeon)."]}}